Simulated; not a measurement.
{"material": "amorphous SiO₂/largely crystalline HfO₂ with an oxide layer of 50% Be and 50% V, at 10.9×10¹⁴ cations/cm²", "family": "thinner and thicker dipole layers between amorphous silica and largely crystalline hafnia", "design": {"dopant": "V", "codopant": "Be", "share": 50, "cations": 12}, "added_cations_1e14_per_cm2": {"Be": 5.44, "V": 5.44}, "method": "Learned potentials made this structure. NEP89 quenched the two films, and PET-MAD relaxed them, and then, with every mass set to 25 u, melted the middle of the stack at 5000 K, held it at 3200 K for 4.5 ps, cooled it to 1400 K in 9 ps and then to 100 K, and relaxed it. r²SCAN at 500 eV (PAW, Γ point, dipole correction) then relaxed it for up to 12 steps, towards 0.12 eV/Å. Atoms tagged 0 stayed where the potentials put them, and those tagged 2 moved as one body. The undoped stacks' and crystalline oxides' values were calculated beforehand in the DFT code, with the same PAW files. A threshold shift is the vacuum step of a blank, which is the same stack with a layer of HfO₂, less this stack's. The blank's layer has as many cations as this one. What HSE06 adds to the blank is taken from a blank with eight. No cell was tested for whether bonds still join the silica to the hafnia.", "check_against_measurements": "At this dose the method failed its check. With La, Al and Y, mean shifts from the blank were 0.37 V off, where predicting no shift gives 0.29, though the three came out in the measured order. From the stack with no layer, which wasn't the check's zero, they were 0.20 V off. The measured values were interpolated or scaled from other doses, and the other elements and quantities are unchecked at this one. No measured shift was compared for Be. No measured shift was compared for V.", "limits": "There is no silicon channel, gate metal or fixed charge, and the layer was put at the interface by hand. The potentials have no explicit long-range electrostatics. PET-MAD's energies favour large dipoles more than r²SCAN's do, so it probably exaggerates differences between layers. The slab's free faces can set its gap. The melt's height is fixed by an assumed volume for each oxide, which the added thickness mostly repeats.", "note": "This is one small glass. Its step scatters from glass to glass by 0.6 to 1.2 V, depending on the layer, so only the mean of many is a prediction. A state's shares are as the DFT code divides it among the atoms, and another division would give other shares.", "zero_of_the_shifts": "The blank only adds HfO₂ to HfO₂, which should shift nothing, yet its vacuum step lies 0.41 ± 0.05 V from that of the stack with no layer, for an unknown cause. So the zero of these shifts is unsure by about that much, and those from the blank were mostly more negative than the measured ones. This layer's mean shift is negative from the blank and positive from the stack with no layer, so the calculation doesn't show which way it moves a threshold.", "threshold_shift_of_all_cells_V": {"mean": -0.042, "standard_error": 0.078, "cells": 124, "mean_from_the_stack_with_no_layer": 0.357}, "r2SCAN": {"vacuum_step_hafnia_less_silica_eV": -2.692, "slab_gap_eV": 1.525, "highest_filled_state_shares": {"O": 0.93, "Si": 0.04, "Hf": 0.0, "Be": 0.02, "V": 0.01}, "lowest_empty_state_shares": {"O": 0.27, "Si": 0.0, "Hf": 0.04, "Be": 0.0, "V": 0.68}, "threshold_shift_V": 1.254, "largest_force_left_eV_per_angstrom": 0.099, "dopants": {"Be": {"effective_coordination_number": 3.19, "oxygen_bond_angstrom": 1.569, "share_of_its_oxygens_on_Si": 0.5, "share_of_its_oxygens_on_Hf": 0.39}, "V": {"effective_coordination_number": 3.76, "oxygen_bond_angstrom": 1.717, "share_of_its_oxygens_on_Si": 0.2, "share_of_its_oxygens_on_Hf": 0.68}}, "Si_O_Si_bridges": 41, "oxygens_on_one_Si": 15, "O_O_bonds": 0}, "structure_from_the_learned_potentials": {"cell_angstrom": [10.5, 10.5, 30.0], "elements": "O Si Si O O Si Si O O Si O O O O O O Si Si O O O O O Si O O O O O Si O O Si Si Si O O O O O Si O Si O O Si O Si O O O O O O Si Si Si O Si O Si O O O O O Si Si Si O O O O O Hf O O O O O Hf O Hf O Hf O O O O Hf O O O O O Hf O Hf Hf O Hf O O Hf Hf O O O O Hf O O Hf O O Hf Hf O Hf Hf O Hf Hf O O O Hf O O O O Hf O Hf O O Hf Hf O O O O O O Be O Be O V O O O O Be O V O O O O V Be O O Be O O V O O V O Be V O O O", "tags": "100010010110110111110011000011111010011100101100100110011100101100100111222212212121221211222221122221211212112212211212111111212112211222111111111111111111111111111111111111111", "positions_angstrom": [[1.3, 2.169, 10.456], [0.858, 0.258, 6.576], [0.683, 7.931, 6.228], [0.767, 7.976, 7.858], [7.898, 3.372, 13.215], [5.648, 7.048, 6.483], [1.409, 3.101, 6.641], [5.046, 6.267, 12.946], [6.904, 7.275, 5.43], [5.092, 1.632, 10.585], [7.988, 9.768, 11.482], [8.52, 2.298, 8.104], [2.274, 0.045, 12.632], [2.332, 2.512, 12.826], [2.857, 6.079, 7.948], [0.094, 9.322, 12.143], [2.125, 6.246, 12.21], [6.412, 9.613, 11.081], [9.165, 7.412, 11.176], [1.904, 9.092, 10.249], [10.346, 3.455, 6.383], [1.143, 9.414, 5.694], [2.854, 4.869, 12.886], [9.38, 9.008, 11.108], [4.306, 6.373, 5.827], [8.108, 4.556, 6.882], [7.948, 8.412, 7.515], [8.141, 2.042, 5.63], [5.436, 0.34, 11.507], [7.602, 2.562, 9.403], [9.202, 4.838, 11.366], [1.961, 6.084, 10.596], [5.493, 6.741, 11.512], [8.178, 8.204, 5.894], [2.69, 1.083, 13.876], [1.36, 10.481, 8.099], [1.685, 6.778, 5.7], [3.725, 1.592, 9.726], [6.372, 9.387, 9.486], [2.391, 7.835, 12.492], [8.206, 0.493, 6.184], [6.148, 6.028, 7.631], [8.916, 3.361, 12.012], [6.993, 0.261, 7.279], [1.338, 7.755, 16.798], [1.707, 9.205, 11.889], [1.627, 2.932, 8.228], [8.802, 3.104, 6.707], [9.916, 9.398, 9.619], [5.395, 8.51, 7.212], [6.852, 3.969, 9.133], [10.401, 2.866, 12.586], [4.463, 6.416, 10.247], [9.749, 0.4, 6.698], [2.838, 5.842, 6.354], [2.493, 2.669, 9.552], [8.438, 6.076, 10.681], [6.892, 6.062, 11.089], [6.639, 9.308, 7.947], [1.596, 1.596, 6.008], [8.078, 6.95, 15.259], [2.412, 4.269, 6.068], [5.714, 8.329, 11.69], [6.325, 1.609, 9.553], [9.667, 7.594, 5.705], [8.064, 9.692, 5.189], [3.174, 5.693, 9.549], [0.899, 9.18, 8.949], [7.376, 5.182, 8.199], [8.48, 6.001, 9.055], [7.757, 0.947, 17.717], [3.3, 4.089, 9.719], [4.504, 6.556, 22.999], [4.174, 8.305, 24.81], [3.025, 10.056, 24.384], [6.983, 4.806, 24.764], [8.468, 0.922, 20.605], [9.427, 8.308, 24.808], [7.026, 10.059, 22.805], [5.149, 4.153, 14.153], [0.362, 1.306, 23.278], [9.439, 9.004, 16.926], [5.618, 4.805, 23.286], [0.5, 8.414, 21.218], [3.028, 3.055, 24.382], [1.731, 4.811, 24.76], [2.089, 5.142, 19.447], [7.031, 6.55, 22.803], [1.872, 4.34, 15.841], [7.185, 9.907, 20.77], [4.502, 3.056, 22.991], [4.5, 10.058, 23.0], [9.753, 6.559, 22.995], [1.729, 1.306, 24.75], [9.426, 4.811, 24.811], [1.706, 9.956, 20.644], [2.773, 8.13, 20.167], [8.282, 6.556, 24.388], [5.616, 1.308, 23.289], [9.424, 1.302, 24.806], [8.28, 3.057, 24.393], [10.123, 1.591, 17.041], [1.776, 3.06, 22.798], [1.476, 2.556, 16.878], [1.587, 5.727, 17.489], [7.032, 3.056, 22.806], [8.155, 8.234, 20.566], [9.752, 3.06, 23.002], [1.578, 1.875, 14.94], [9.752, 1.377, 19.167], [9.746, 10.056, 22.989], [6.985, 8.306, 24.756], [1.613, 3.348, 20.599], [1.776, 10.053, 22.797], [1.78, 6.555, 22.798], [6.976, 2.867, 20.635], [6.965, 6.614, 20.535], [4.171, 1.31, 24.81], [4.558, 8.702, 19.301], [3.028, 6.555, 24.386], [5.772, 2.2, 18.972], [1.141, 3.982, 13.935], [1.316, 6.649, 20.63], [6.103, 9.995, 19.053], [8.56, 3.033, 19.266], [5.949, 1.266, 21.263], [0.367, 4.81, 23.283], [8.456, 0.377, 15.161], [1.733, 8.308, 24.755], [5.392, 6.413, 15.769], [0.444, 4.859, 21.237], [8.28, 10.055, 24.386], [6.982, 1.31, 24.765], [8.516, 4.702, 17.796], [0.252, 7.008, 18.867], [4.173, 4.802, 24.805], [0.366, 8.309, 23.28], [5.614, 8.307, 23.286], [6.319, 4.646, 17.633], [2.216, 0.573, 17.173], [0.058, 4.423, 17.533], [8.142, 3.225, 16.009], [3.552, 2.793, 20.462], [8.253, 5.646, 19.497], [1.114, 2.251, 11.868], [5.05, 2.937, 11.619], [10.062, 6.119, 13.929], [4.2, 1.84, 13.968], [0.212, 8.482, 17.836], [5.66, 7.023, 18.851], [7.336, 8.371, 15.427], [0.77, 5.889, 13.031], [3.838, 8.797, 17.401], [5.75, 5.753, 14.232], [0.712, 1.297, 21.049], [5.27, 5.929, 17.339], [3.299, 2.757, 17.893], [3.449, 0.203, 19.674], [8.476, 2.435, 10.751], [3.603, 5.622, 17.489], [4.213, 3.361, 13.092], [8.234, 4.282, 14.405], [6.142, 4.679, 21.078], [4.933, 0.741, 17.092], [8.402, 9.374, 15.678], [8.432, 6.306, 16.72], [9.821, 4.666, 14.511], [4.064, 1.9, 19.12], [3.238, 10.311, 14.906], [7.365, 5.696, 14.435], [3.584, 10.301, 16.585], [5.602, 8.365, 21.123], [6.199, 0.755, 18.086], [8.523, 1.583, 16.316], [0.941, 2.49, 18.956], [9.446, 7.325, 14.485], [0.458, 9.93, 18.964]]}, "structure_after_r2SCAN": {"cell_angstrom": [10.5, 10.5, 30.0], "elements": "O Si Si O O Si Si O O Si O O O O O O Si Si O O O O O Si O O O O O Si O O Si Si Si O O O O O Si O Si O O Si O Si O O O O O O Si Si Si O Si O Si O O O O O Si Si Si O O O O O Hf O O O O O Hf O Hf O Hf O O O O Hf O O O O O Hf O Hf Hf O Hf O O Hf Hf O O O O Hf O O Hf O O Hf Hf O Hf Hf O Hf Hf O O O Hf O O O O Hf O Hf O O Hf Hf O O O O O O Be O Be O V O O O O Be O V O O O O V Be O O Be O O V O O V O Be V O O O", "tags": "100010010110110111110011000011111010011100101100100110011100101100100111222212212121221211222221122221211212112212211212111111212112211222111111111111111111111111111111111111111", "positions_angstrom": [[1.285, 2.209, 10.468], [0.858, 0.258, 6.576], [0.683, 7.931, 6.228], [0.767, 7.976, 7.858], [7.684, 3.213, 13.162], [5.648, 7.048, 6.483], [1.409, 3.101, 6.641], [4.845, 6.17, 12.882], [6.904, 7.275, 5.43], [5.024, 1.578, 10.574], [7.944, 9.754, 11.484], [8.52, 2.298, 8.104], [2.167, -0.01, 12.562], [2.132, 2.44, 12.893], [2.857, 6.079, 7.948], [0.019, 9.241, 12.146], [1.967, 6.156, 12.24], [6.369, 9.562, 11.087], [9.046, 7.385, 11.197], [1.879, 9.021, 10.254], [10.346, 3.455, 6.383], [1.143, 9.414, 5.694], [2.647, 4.767, 12.929], [9.317, 8.97, 11.091], [4.306, 6.373, 5.827], [8.108, 4.556, 6.882], [7.948, 8.412, 7.515], [8.141, 2.042, 5.63], [5.376, 0.285, 11.479], [7.553, 2.539, 9.368], [9.031, 4.808, 11.455], [1.869, 6.004, 10.617], [5.374, 6.713, 11.498], [8.178, 8.204, 5.894], [2.428, 0.968, 13.875], [1.36, 10.481, 8.099], [1.685, 6.778, 5.7], [3.676, 1.561, 9.691], [6.362, 9.344, 9.492], [2.256, 7.743, 12.522], [8.206, 0.493, 6.184], [6.148, 6.028, 7.631], [8.753, 3.291, 12.003], [6.993, 0.261, 7.279], [0.711, 7.563, 16.755], [1.624, 9.116, 11.878], [1.627, 2.932, 8.228], [8.802, 3.104, 6.707], [9.904, 9.373, 9.627], [5.395, 8.51, 7.212], [6.852, 3.969, 9.133], [10.238, 2.792, 12.566], [4.361, 6.474, 10.219], [9.749, 0.4, 6.698], [2.838, 5.842, 6.354], [2.478, 2.675, 9.549], [8.322, 6.047, 10.707], [6.769, 6.02, 11.078], [6.639, 9.308, 7.947], [1.596, 1.596, 6.008], [7.725, 6.792, 15.22], [2.412, 4.269, 6.068], [5.684, 8.283, 11.732], [6.256, 1.616, 9.542], [9.667, 7.594, 5.705], [8.064, 9.692, 5.189], [3.105, 5.688, 9.549], [0.899, 9.18, 8.949], [7.376, 5.182, 8.199], [8.459, 5.981, 9.091], [7.096, 0.815, 17.653], [3.292, 4.088, 9.73], [3.757, 6.346, 22.96], [3.427, 8.095, 24.77], [2.278, 9.846, 24.345], [6.235, 4.596, 24.724], [7.739, 0.737, 20.527], [8.68, 8.098, 24.768], [6.278, 9.849, 22.765], [4.867, 4.034, 14.206], [-0.386, 1.096, 23.238], [8.816, 8.907, 16.854], [4.871, 4.595, 23.246], [-0.214, 8.2, 21.181], [2.281, 2.845, 24.342], [0.983, 4.601, 24.721], [1.429, 4.938, 19.422], [6.284, 6.34, 22.763], [1.396, 4.127, 15.919], [6.475, 9.718, 20.742], [3.754, 2.846, 22.952], [3.753, 9.848, 22.96], [9.005, 6.349, 22.955], [0.982, 1.096, 24.711], [8.679, 4.601, 24.771], [0.986, 9.739, 20.604], [2.07, 7.924, 20.129], [7.534, 6.346, 24.348], [4.869, 1.098, 23.249], [8.677, 1.092, 24.766], [7.532, 2.847, 24.353], [9.49, 1.378, 16.952], [1.029, 2.85, 22.758], [0.882, 2.299, 16.829], [0.988, 5.526, 17.458], [6.284, 2.846, 22.766], [7.44, 8.046, 20.58], [9.005, 2.85, 22.962], [1.245, 1.703, 14.914], [9.048, 1.191, 19.091], [8.998, 9.846, 22.95], [6.238, 8.095, 24.716], [0.902, 3.134, 20.546], [1.029, 9.843, 22.757], [1.033, 6.345, 22.758], [6.298, 2.666, 20.584], [6.292, 6.405, 20.488], [3.423, 1.1, 24.77], [3.878, 8.481, 19.279], [2.281, 6.345, 24.346], [5.12, 2.031, 18.943], [0.895, 3.912, 13.935], [0.594, 6.442, 20.577], [5.416, 9.809, 19.022], [7.924, 2.87, 19.229], [5.212, 1.078, 21.219], [-0.38, 4.6, 23.243], [7.792, 0.259, 15.071], [0.986, 8.098, 24.715], [4.911, 6.262, 15.726], [-0.269, 4.644, 21.189], [7.532, 9.845, 24.347], [6.235, 1.1, 24.725], [7.94, 4.566, 17.775], [-0.415, 6.838, 18.812], [3.425, 4.592, 24.765], [-0.382, 8.099, 23.24], [4.867, 8.097, 23.246], [5.773, 4.499, 17.584], [1.569, 0.307, 17.124], [-0.537, 4.23, 17.496], [7.649, 3.107, 15.951], [2.853, 2.61, 20.478], [7.634, 5.464, 19.502], [0.974, 2.223, 11.85], [4.878, 2.83, 11.672], [9.782, 6.015, 13.872], [3.955, 1.677, 14.019], [-0.436, 8.296, 17.754], [5.052, 6.854, 18.808], [6.876, 8.156, 15.278], [0.587, 5.841, 13.072], [3.227, 8.552, 17.374], [5.436, 5.614, 14.189], [-0.022, 1.085, 21.012], [4.7, 5.765, 17.275], [2.656, 2.483, 17.928], [2.756, 0.0, 19.679], [8.421, 2.384, 10.712], [3.023, 5.51, 17.456], [3.993, 3.2, 13.123], [7.937, 4.149, 14.346], [5.45, 4.474, 21.033], [4.293, 0.538, 17.088], [7.808, 9.256, 15.582], [8.022, 6.21, 16.732], [9.528, 4.56, 14.443], [3.415, 1.679, 19.183], [2.823, 10.136, 14.886], [7.027, 5.509, 14.449], [2.984, 10.071, 16.578], [4.88, 8.169, 21.098], [5.55, 0.576, 18.059], [7.886, 1.441, 16.244], [0.268, 2.252, 18.907], [9.102, 7.173, 14.47], [-0.226, 9.714, 18.925]]}, "run_times": ["melt and quench of 2 cells with the learned potential PET-MAD, 64 runs (177 atoms): 2,160 to 5,797 s each on 4 vCPUs (AMD EPYC, Intel Xeon).", "r²SCAN relaxation, 128 runs (177 atoms): 133 to 955 s each on 16 vCPUs (AMD EPYC, Intel Xeon).", "HSE06 single point, 4 runs (177 atoms): 702 to 1,275 s each on 16 vCPUs (AMD EPYC, Intel Xeon)."]}